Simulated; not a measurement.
{"formula": "Ca5Al2Sb6", "space_group": "Pbam", "property": "refractive index and optical absorption", "method": {"name": "r²SCAN+rVV10 by independent particles, moved to HSE06's gap, without excitons, local fields, phonons or spin–orbit coupling", "program": "dft", "known_error": "In our tests on 54 crystals with direct gaps over 1.2 eV, it missed the refractive index measured below the gap by 3% on average, while Abbe numbers were about a quarter too high, and absorption near the edge was often only half the measured."}, "notes": ["If p, d or f levels of Sb form a band edge, spin–orbit coupling mixes them, which can brighten a weak or forbidden transition, though not one that parity forbids, and can shrink the spread between polarisations.", "Coordinates of k are in the reciprocal axes of the conventional cell."], "caution": "Some of these results are doubtful; see the notes after them.", "values": {"refractive_index_at_long_wavelengths": 3.41, "electronic_permittivity": 11.6, "refractive_index_at_589_nm": 3.96, "refractive_index_at_589_nm_by_polarisation": {"along a": 3.98, "along b": 3.98, "along c": 3.93}, "birefringence_at_long_wavelengths": 0.369, "birefringence_at_589_nm": 0.05, "abbe_number": null, "onset_of_direct_absorption_at_1_per_μm_eV": 1.07, "onset_above_band_gap_eV": 0.44, "onset_of_direct_absorption_at_10_per_μm_eV": 1.97, "direct_absorption_at_589_nm_per_μm": 12, "efficiency_of_an_ideal_solar_cell_0.5_μm_thick_by_direct_absorption_percent": 16.1}, "structure": {"cell": {"a": 12.033, "b": 14.018, "c": 4.456}, "sites": [["Ca", "2a", 0, 0, 0], ["Ca", "4g", 0.0922, 0.2477, 0], ["Ca", "4g", 0.1742, 0.513, 0], ["Al", "4h", 0.169, 0.7117, 0.5], ["Sb", "4g", 0.1612, 0.8212, 0], ["Sb", "4h", 0.0241, 0.4002, 0.5], ["Sb", "4h", 0.1562, 0.0939, 0.5]], "relaxed_in": "r²SCAN+rVV10", "starting_structure": "a calculated one from the Materials Project"}, "ground_state": {"method": "r²SCAN+rVV10", "program": "dft", "energy_above_hull_meV_per_atom": 0, "magnetic_order": "none"}, "notes_on_the_results": {"notes": ["Every transition is moved up by 0.26 eV, which makes the least direct gap 0.63 eV, as in HSE06. That is also its band gap.", "The transition across r²SCAN+rVV10's least direct gap, at a point near k = (0, 0.46, 0), is weak: its Kane energy 2|p|²/m is 0.02 eV, as a mean over polarisations (0.00 along a, 0.00 along b and 0.07 along c). Several states lie at each end, and the Kane energy is summed over those at one end. The first transition at that point whose mean Kane energy is 1 eV or more lies 0.79 eV higher.", "Direct absorption that is under 1 per μm, but can still matter in a thick piece, begins at the least direct gap of 0.63 eV.", "Some polarisation reaches 1 per μm at 0.73 eV, and at 1.14 eV all of them do, a spread of 0.42 eV. By axis, it is first reached at 1.08 eV along a, 1.14 eV along b and 0.73 eV along c. In between, the strongest absorption falls back to 1.4 per μm, at 1.10 eV.", "Up to 8 eV, the mean ε₂, smoothed, has a peak of 21 at 3.6 eV.", "Light of 589 nm lies above the direct gap, so the index there is the real part of a complex one, which we haven't tested and which can change fast with the wavelength. The mean index rises by 0.3592 from 656 to 486 nm, for an Abbe number of 8.3, which doesn't count, since the crystal absorbs at or near those wavelengths.", "Sunlight (AM1.5G) offers 61.4 mA/cm² above the band gap of 0.63 eV, of which a film 500 nm thick on a mirror, with no reflection at its front, absorbs 50.1. With only the radiative loss of a perfect absorber with that gap, a film's efficiency would be 16.1%.", "Spin–orbit coupling, which is left out, narrows the least direct gap by 0.08 eV, and may move the onsets by as much.", "The onsets share the error of HSE06's gap. In our tests on 27 semiconductors to which it gave under 1 eV, HSE06 missed the measured gap by 0.2 eV on average.", "The remaining notes are on the crystal's structure and ground state.", "The ground state's band edges weren't searched for again with spin–orbit coupling, so its gap with that may be too wide.", "In r²SCAN+rVV10, a gap as narrow as this crystal's is often half the real one, or less."]}, "run_times": {"this_property": ["HSE06 single point with band energies (26 atoms, 12 k-points, bands at 3 k-points): 35 s on 32 vCPUs (AMD EPYC).", "r²SCAN+rVV10 single point with independent-particle optics, 2 runs (26 atoms, 60 k-points): 35 s (1 k-point for the optics, 84 empty bands) and 18 min (182 empty bands) on 16 vCPUs (AMD EPYC).", "Together these used 5.3 vCPU-hours."]}}